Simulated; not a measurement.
{"formula": "Ba2Mg6ZnGa", "space_group": "R-3m", "property": "orbital make-up of the electronic states", "method": {"name": "r²SCAN, with Löwdin's projections of the states", "program": "our DFT code", "known_error": "In our tests on 61 crystals, our DFT code and VASP agreed within 0.05 eV on a centre and 1 point on a share nine times in ten, but another choice of orbitals often changes a share by 10 to 60% of itself, and typically moves a centre by 0.1 eV, or by 0.3 for an early metal's d and 0.7 for a metal's p."}, "notes": ["Our DFT code projects the states on free atoms' orbitals, made orthogonal by Löwdin's method, and our own script averages over energy, so counts and shares are approximate.", "A shell's centre is the mean energy of the middle 80% of its filled states, over all its element's atoms, and its marks are the means around their 10% and 90% points. Its count includes its share of the bonds, so a formally empty shell has one too.", "In our tests against measurement (in arXiv:1505.05245 and arXiv:2007.11150), r²SCAN put the d states of Zn and Cd 1.6 to 3.2 eV too high.", "Energies are from the Fermi level, and states are counted down to −17 eV. A shell may have gaps between its marks, so its centre is a mean and needn't be a level. Weight in a distant band can pull a mark far out, and the centre too.", "Densities of states are of both spins, and are converged to about 5%, except beside narrow peaks and in dips. Those at the Fermi level are averaged over about 0.1 eV, so beside a steep edge they take in its tail.", "The empty d shell of Ba is projected on for the shares, and not for the counts.", "The d shell of Ba is wide enough to take in part of the neighbours' states, so its weight at the Fermi level can be too high.", "These states are calculated without spin–orbit coupling, which would split Ba 5p."], "caution": "Some of these results are doubtful; see the notes after them.", "values": {"filled_shells": {"Ba 5p": {"electrons_per_atom": 6.0, "centre_eV": -14.43, "lower_mark_eV": -14.5, "upper_mark_eV": -14.3}, "Zn 3d": {"electrons_per_atom": 10.0, "centre_eV": -7.6, "lower_mark_eV": -7.7, "upper_mark_eV": -7.5}, "Ga 4s": {"electrons_per_atom": 1.7, "centre_eV": -6.24, "lower_mark_eV": -7.2, "upper_mark_eV": -2.3}, "Ga 4p": {"electrons_per_atom": 3.9, "centre_eV": -1.99, "lower_mark_eV": -4.0, "upper_mark_eV": -0.6}}, "states_at_the_fermi_level_per_eV_per_atom": 0.36, "mean_states_per_eV_per_atom_in_ranges_from_the_fermi_level": {"−1.5 to 0 eV": 0.48, "−0.3 to 0 eV": 0.42, "0 to 0.3 eV": 0.37, "0 to 1.5 eV": 0.56}, "shares_at_the_fermi_level_percent": {"Ba 5d": 35, "Ga 4p": 9, "Ga 4s": 1, "the rest": 55}, "states_at_the_fermi_level_per_eV_per_atom_of_its_element": {"Ba 5d": 0.63, "Zn 3d": 0.004, "Ga 4s": 0.024, "Ga 4p": 0.34}}, "structure": {"cell": {"a": 7.264, "c": 18.84}, "sites": [["Ba", "6c", 0, 0, 0.2101], ["Mg", "18h", 0.1391, 0.8609, 0.6152], ["Zn", "3a", 0, 0, 0], ["Ga", "3b", 0, 0, 0.5]], "relaxed_in": "r²SCAN", "starting_structure": "a calculated one from the Alexandria database"}, "ground_state": {"method": "r²SCAN", "program": "our DFT code", "energy_above_hull_meV_per_atom": 71, "magnetic_order": "none"}, "notes_on_the_results": {"notes": ["Within 1.5 eV of the Fermi level the density of states, per eV and atom and averaged over about 0.1 eV, is highest (0.80) at +1.20 eV. Within 1.5 eV of the Fermi level it is lowest (0.34) at +0.05 eV.", "The rest of the states lies in shells that aren't named, such as most elements' outer s, or in no orbital, as between the atoms. At the Fermi level it is so large that the named shells are a poor description. Most metals' empty p shells aren't projected on, so their neighbours' counts and shares take in part of that weight."]}, "run_times": {"this_property": ["Our DFT code, r²SCAN single point with density of states, 2 runs (10 atoms, 6×6×6 k-mesh, 11×11×11 k-mesh for the density of states): 21 to 25 s each on 16 vCPUs (Intel Xeon).", "Of these, the runs added for the analysis of the shells (methods run: r²SCAN) used 5.6 vCPU-minutes.", "Of these, the runs added for the analysis of the Fermi level (methods run: r²SCAN) used 6.7 vCPU-minutes.", "A calculation may also rest on runs that weren't added for it."]}}